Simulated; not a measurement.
{"step": "TiI3* → TiI2* + I*", "face": "γ-TiAl(110)", "about": "Part of a network of reactions for the thermal atomic layer deposition of TiAl on itself. The slab was cut from the crystal at rev-vdW-DF2's lattice (a = 2.808, c = 4.064 Å), and is 8.4 Å thick, with its lowest 57% of atoms held and Al outermost. Its indices are those of the usual four-atom cell, whose a is √2 times that one. In rev-vdW-DF2 it had the lowest surface energy, by only 1 to 3%, of 8 endings of 5 low-index faces that aren't polar, each in its smallest cell, at chemical potentials midway between those of the film's equilibria with its two neighbouring solids. In rev-vdW-DF2's tests of this slab with Cl, CO and an adatom, a finer k-mesh than the energies' moved an energy of adsorption by up to 0.02 eV (1.3%), a wider cell (where the site was the same) by 0.02 eV (1.4%), and more held layers by 0.09 eV (6.0%), where the percentages are of those energies' mean size. The film is taken to be this form of the crystal, though it may grow in another, or be amorphous. The clean slab has no moment in rev-vdW-DF2, but r²SCAN+rVV10 has a magnetic state that is 5 meV an atom lower, which isn't used.", "method": "Plane-wave PAW DFT in our DFT code. rev-vdW-DF2 made the structures and vibrations, from starts that learned potentials proposed, and r²SCAN+rVV10, optB88-vdW and RPBE are single points on those structures. optB88-vdW is close kin to rev-vdW-DF2, so their agreement shows little, and RPBE has no dispersion, so it binds large fragments too weakly. A star marks what is adsorbed. Each fragment is alone in its cell on a clean face, where a film that grows is crowded and rough. Energies are electronic, with no zero-point energy unless they say so. The slab is Al48Ti36, with its lowest 48 atoms held, in a cell of 1.37 nm² by 25 Å, with a dipole correction. Its k-mesh is 2×2 shifted for structures and 3×3 for energies, which are extrapolated from a Gaussian smearing of 0.2 eV. Each energy had a search for lower electronic states. rev-vdW-DF2's also tested for a magnet, and the other methods have spin only where it found one. Wavenumbers are with the slab held still, so by the reduced mass the stretch of a bond to one of its atoms is too low, by up to about half where that atom is much the lighter. Reactants and products are each at their lowest found, and apart, from runs that aren't among those timed here. Atoms count as bonded within 1.22 times the sum of their covalent radii plus 0.1 Å, and hollows of different stacking aren't told apart.", "search": "The learned potential PET-MAD began 18 scans and 40 guesses with the bonds half made, and refined the lowest, which it also tried at 24 other places. Another learned potential climbed from 32 copies of the lowest tops. DFT tried 3 of the lowest paths, and a lower one may exist. Moves between sites and conformers are taken to be faster than the step. One calculator jumped between all these structures, which is the likely cause of any warning on its trajectory's energy.", "known_errors": ["Against 15 barriers of small molecules on Ru, Rh, Ir and NiAl, derived from measurements (three are those of functionals that match molecular beams, one of them RPBE), the mean absolute error was 0.41 eV (46% of the mean size) in rev-vdW-DF2, 0.50 (55%) in r²SCAN+rVV10, 0.35 (39%) in optB88-vdW and 0.16 (18%) in RPBE. On average rev-vdW-DF2 put the 7 from the gas 0.56 eV (77%) too low, the 5 splittings on the surface 0.29 eV (31%) too low and the 3 recombinations 0.28 eV (22%) too high. In rev-vdW-DF2, 29 differences between them of over 0.2 eV (0.87 on average) were 58% off, and 86% had the right sign. So rev-vdW-DF2 missed our pass mark (0.2 eV and 25%, with differences under 50% off and 85% right in sign). RPBE met it. Trends between faces are barely tested. No measured case had a halogen, a precursor or a large ligand, or was on Mo or a silicide.", "In all 26 whole reactions that were checked against tabulated enthalpies (of metal halides, carbonyls and RuO₄), all four methods put the way from the gaseous precursor to the film too far uphill, by a mean 1.6 to 1.9 eV a molecule (47% to 57% of the mean size). Their spread doesn't show this error, and how it's shared among the steps is unknown.", "A random 162 steps were searched again on PET-MAD alone, about three times as hard and from another seed. In rev-vdW-DF2 its top was over 0.1 eV lower (about 14% of a typical barrier) in 24, and that much higher in 11. Only 10 of the lower ones were converged saddles that lead to the products, and those were at most 0.5 eV lower.", "As a test of the program alone, VASP made r²SCAN+rVV10 single points on the same structures for 1099 steps of smaller fragments without spin. Its barriers differed from our DFT code's by a mean 0.004 eV (0.6% of their mean size), and by at most 0.03."], "outcome": "The top is a saddle that was converged on DFT's forces, with a negative curvature along its mode. DFT relaxations from its two sides gave the structures before and after it. Those could stop at 0.05 eV/Å, so either may be a shelf and no true minimum.", "top_above_the_reactants_eV": {"rev-vdW-DF2": 0.32, "r²SCAN+rVV10": 0.35, "optB88-vdW": 0.27, "RPBE": 0.13, "range": "0.22 eV, 82% of their mean size (0.08 eV without RPBE)"}, "reaction_energy_eV": {"rev-vdW-DF2": 0.22, "r²SCAN+rVV10": 0.24, "optB88-vdW": 0.19, "RPBE": 0.03, "range": "0.21 eV, 124% of their mean size (0.05 eV without RPBE)", "signs": "too near zero to tell"}, "rates": {"about": "By transition-state theory, at kT/h over the highest in free energy of the top and the two sides, with no tunnelling, diffusion or count of equivalent paths. Where two fragments meet, a constant is per site, and is to be multiplied by both coverages. The adsorbate's atoms vibrate harmonically on a rigid slab, with imaginary modes and those under 50 cm⁻¹ raised to that, which understates the entropy of what is loosely bound.", "°C": [200, 300, 400], "forward": {"rev-vdW-DF2_zero_point_change_to_the_top_eV": 0.0, "rev-vdW-DF2_prefactor_over_the_top_at_300_°C_per_s": "1.6e+12", "log10_rate_constant_per_s": {"rev-vdW-DF2": [8.8, 9.4, 9.8], "r²SCAN+rVV10": [8.5, 9.1, 9.6], "optB88-vdW": [9.4, 9.9, 10.2], "RPBE": [10.8, 11.0, 11.2], "range": [2.3, 1.9, 1.6], "range_without_RPBE": [0.9, 0.8, 0.6]}}, "backward": {"rev-vdW-DF2_zero_point_change_to_the_top_eV": 0.0, "rev-vdW-DF2_prefactor_over_the_top_at_300_°C_per_s": "1.2e+12", "log10_rate_constant_per_s": {"rev-vdW-DF2": [11.0, 11.2, 11.3], "r²SCAN+rVV10": [10.9, 11.1, 11.3], "optB88-vdW": [11.3, 11.5, 11.6], "RPBE": [11.0, 11.2, 11.4], "range": [0.4, 0.4, 0.3], "range_without_RPBE": [0.4, 0.4, 0.3]}}}, "in_rev-vdW-DF2": {"apart": {"TiI3*": "Ti to 4 Al and 1 Ti; I to 1 Al (×3)", "TiI2*": "Ti to 4 Al and 1 Ti; I to 1 Al (×2)", "I*": "I to 2 Al"}, "along_the_path": {"before": {"eV_against_the_top_on_the_structures_mesh": -0.32, "parting_Ti1–I2_Å": 2.78, "bonded": "Ti to 4 Al and 1 Ti; I to 1 Al (×3)"}, "top": {"eV_against_the_top_on_the_structures_mesh": 0.0, "parting_Ti1–I2_Å": 4.63, "bonded": "Ti to 4 Al and 1 Ti; I to 1 Al (×3)"}, "after": {"eV_against_the_top_on_the_structures_mesh": -0.14, "parting_Ti1–I2_Å": 6.06, "bonded": "Ti to 4 Al and 1 Ti; I to 2 Al; I to 1 Al (×2)"}}, "at_the_top": {"bonds_to_the_slab_Å": {"Ti1–Ti(s)": [2.62], "Ti1–Al(s)": [2.83, 2.84, 2.88, 2.88], "I2–Al(s)": [2.61], "I3–Al(s)": [2.85], "I4–Al(s)": [2.87]}, "own_bonds_Å": {"Ti1–I3": 2.71, "Ti1–I4": 2.7}, "bader_charge_e": -0.96, "bader_charges_e": {"Ti1": 0.93, "I2": -0.7, "I3": -0.59, "I4": -0.59}, "work_function_eV": {"clean": 4.29, "with_it": 4.77}, "d_band_centre_of_the_bonded_atoms_when_clean_eV": 1.13, "moment_of_the_cell_μB": 0.52, "largest_move_of_a_slab_atom_Å": 0.22, "wavenumbers_cm-1": "14i 18 21 30 44 61 80 94 116 121 223 260", "structure_Å": "Ti1 0.00 0.00 1.34; I2 2.07 -3.87 2.80; I3 -1.73 -1.41 2.87; I4 1.62 1.53 2.87; Ti(s) 0.00 -0.01 -1.29; Al(s) 2.11 -1.37 0.02; Al(s) -2.14 -1.42 0.06; Al(s) 2.15 1.41 0.06; Al(s) -2.09 1.39 0.03; Al(s) 2.08 -4.22 0.21"}}, "doubts": ["Some of these results are doubtful; see the notes after them."], "notes_on_the_results": {"doubts": ["TiI2* has a moment, but r²SCAN+rVV10 would make the whole slab a magnet. So that method ran without spin, and its energy includes rev-vdW-DF2's change with spin, of -0.02 eV.", "TiI2* has a moment in RPBE that differs from rev-vdW-DF2's by over 2 μB, so that energy may include the slab's own magnetism.", "The top has a moment, but r²SCAN+rVV10 would make the whole slab a magnet. So that method ran without spin, and its energy includes rev-vdW-DF2's change with spin, of -0.03 eV.", "The top has a moment in RPBE that differs from rev-vdW-DF2's by over 2 μB, so that energy may include the slab's own magnetism."]}, "run_times": ["a search for a fragment's poses with the learned potential PET-MAD (88 atoms): 374 s on 16 vCPUs (AMD EPYC).", "a search for a step's saddles with the learned potential PET-MAD (88 atoms): 666 s on 16 vCPUs (AMD EPYC).", "rev-vdW-DF2 search for a saddle and its ends in our DFT code, with the learned potential PET-MAD choosing the steps, 2 runs (88 atoms): 547 to 974 s each on 16 vCPUs (AMD EPYC).", "rev-vdW-DF2 relaxation of a slab in our DFT code (84 atoms): 24 s on 16 vCPUs (AMD EPYC).", "rev-vdW-DF2 single point on a slab in our DFT code, with a search for lower electronic states, 4 runs (84 to 88 atoms): 22 to 304 s each on 16 vCPUs (AMD EPYC).", "r²SCAN+rVV10 single point on a slab in our DFT code, with a search for lower electronic states, 2 runs (84 to 88 atoms): 85 to 392 s each on 16 vCPUs (AMD EPYC, Intel Xeon).", "optB88-vdW single point on a slab in our DFT code, with a search for lower electronic states, 2 runs (84 to 88 atoms): 35 to 234 s each on 16 vCPUs (AMD EPYC).", "RPBE single point on a slab in our DFT code, with a search for lower electronic states, 2 runs (84 to 88 atoms): 26 to 447 s each on 16 vCPUs (AMD EPYC).", "searches for saddles and their ends with a learned potential, and not DFT (88 atoms): 22 s on one shared H100.", "rev-vdW-DF2 force constants of an adsorbate by finite differences in our DFT code (88 atoms): 477 s on 16 vCPUs (AMD EPYC)."]}